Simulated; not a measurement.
{"formula": "BaAg2SnSeS3", "space_group": "P1", "property": "point defect", "of": {"defect": "Ba vacancy"}, "method": {"name": "DD-RSH-CAM supercell at one k-point, with the atoms held where r²SCAN+rVV10 left them after a search in PBEsol, and corrected for its size", "program": "VASP 6.6.1, with our DFT code for the band gap and the permittivities, and pydefect 0.10.1 for the correction"}, "notes": ["Charges from +2 to −2 were calculated, in a supercell of 48 atoms whose images lie 10.9 Å apart. There, at one mean-value k-point, away from Γ, VASP relaxed 35 defect structures with PBEsol, and then, with r²SCAN+rVV10, the best at each charge that the defect held. A relaxation stops, often at its first step in the second functional, once it is predicted to gain under 4 meV more in the first or 8 meV in the second, and that gain is counted. One that runs out of steps may have up to 50 meV left. The size correction (after Kumagai and Oba) uses a static permittivity of 10.1 to 14.6 by axis.", "At a charge of 0 or above, the vacancy's holes can bond the anions around it in many ways. So further starting structures brought those anions together, or moved one towards the empty site. The most promising new structures, if any, were also relaxed in r²SCAN+rVV10, and count where it finds them clearly lower. A still lower one isn't ruled out.", "A shallow level's depth isn't the hybrid's own, since the model takes its mass and permittivity from the study in r²SCAN.", "The remaining notes are on the crystal's structure and ground state.", "r²SCAN+rVV10 puts Cu's and Ag's filled d levels too high, so such a compound's gap is typically 0.6 to 1.1 eV too narrow, and can close."], "caution": "Some of these results are doubtful; see the notes after them.", "structure": {"cell": {"a": 6.4, "b": 6.44, "c": 6.487, "alpha": 115.2, "beta": 111.86, "gamma": 101.19}, "sites": [["Ag", "1a", 0, 0, 0], ["Ag", "1a", 0.3861, 0.356, 1.0005], ["Ba", "1a", 0.7019, 0.1931, 0.512], ["Sn", "1a", 0.1956, 0.6853, 0.4907], ["Se", "1a", 0.2312, 0.7214, 0.9069], ["S", "1a", 0.1741, 0.0612, 0.5101], ["S", "1a", 0.5612, 0.6531, 0.4849], ["S", "1a", 0.8306, 0.3162, 0.105]], "relaxed_in": "r²SCAN+rVV10", "starting_structure": "a calculated one from the Open Quantum Materials Database"}, "values": {"host_band_gap_eV": 1.69, "stable_charges": [0, -1, -2], "transition_levels": [{"charges": "0/-1", "above_valence_band_eV": 0.04, "below_conduction_band_eV": 1.65, "kind": "shallow acceptor"}, {"charges": "-1/-2", "above_valence_band_eV": 0.17, "below_conduction_band_eV": 1.52, "kind": "shallow acceptor"}]}, "ground_state": {"method": "r²SCAN+rVV10", "program": "our DFT code", "energy_above_hull_meV_per_atom": 4, "magnetic_order": "none"}, "notes_on_the_results": {"notes": ["VASP then ran DD-RSH-CAM on two of the defect's structures and on the perfect cell, with the atoms held. Those are the states that were stable in r²SCAN or might become so, and the hybrid hasn't tested any other charge. The valence-band top is the perfect cell's highest level, moved by r²SCAN's step from its k-point to the true top, and the gap of 1.7 eV is DD-RSH-CAM's by our DFT code. These values leave out spin–orbit coupling, which hardly changes the ground state's gap. DD-RSH-CAM's share of exact exchange falls from 100% at short range to 16% at long range, which is the inverse of the crystal's electronic permittivity, and is half way between at 0.4 Å.", "As the Fermi level rises through the gap, the defect's charge goes from 0 to −1, then −2. (0/−1) is shallow: no deeper state of its hole was found, and a hydrogen-like model with a calculated band mass of 0.44 free-electron masses binds it by roughly 0.042 eV. (−1/−2) is shallow: no deeper state of its hole was found, and a hydrogen-like model with a calculated band mass of 0.44 free-electron masses binds it by roughly 0.17 eV. No positive state was found to be stable in the gap.", "Counting from the valence-band top, the study from r²SCAN+rVV10's energies, in HSE06's gap of 1.2 eV, has (0/−1) shallow, about 0.042 eV from the valence-band top by a hydrogen-like model; (−1/−2) shallow, about 0.17 eV from the valence-band top by a hydrogen-like model.", "At a charge of −2, its 6 nearest S (at first 3.30 to 3.38 Å away) move about 0.1 Å outwards, its 2 nearest Se (at first 3.35 Å away) move about 0.05 Å inwards, and its 4 nearest Ag (at first 3.87 to 4.00 Å away) move by 0.2 to 0.4 Å inwards.", "In DD-RSH-CAM some of the charge is in a band at a charge of −1, so that state is left out.", "These further numbers aren't settled. A state at a charge of −1 isn't counted, since some of the charge is in a band. If it is counted, then by DD-RSH-CAM's own states, at −1 and −2, (−1/−2) lies 0.22 eV inside the valence band. The energy of so spread a hole depends on the cell. At its one k-point, the perfect crystal's highest filled level lies 0.78 eV below the valence-band top, and the hole gains up to 0.26 eV by exchange with itself."], "on_the_method": {"known_error": "This sort of defect wasn't checked systematically, but donors' levels deeper than 0.1 eV were 0.4 eV from measured ones on average, and anion vacancies' 0.2 eV."}}, "run_times": {"this_property": ["Our DFT code, r²SCAN DFPT permittivity and Born charges with their ground state (8 atoms, 5×5×5 k-mesh, further k-points of its own for the field's response): 62 s on 16 vCPUs (AMD EPYC).", "Our DFT code, RPA@r²SCAN dielectric matrix at one q-point with its ground state (8 atoms, 4 k-points, 850 empty bands, 150 eV screening cutoff): 25 s on 16 vCPUs (AMD EPYC).", "Our DFT code, DD-RSH-CAM single point (8 atoms, 100 k-points): 3.5 min on 16 vCPUs (AMD EPYC).", "Our DFT code, DD-RSH-CAM's screened stand-in single point with band energies (8 atoms, 100 k-points, bands at 1 k-point): 6.1 min on 16 vCPUs (AMD EPYC).", "Our DFT code, r²SCAN single point (8 atoms, 4×4×4 k-mesh): 13 s on 4 vCPUs (AMD EPYC).", "Our DFT code, r²SCAN single point (8 atoms, 6×6×6 k-mesh): 13 s on 16 vCPUs (AMD EPYC).", "Our DFT code, r²SCAN single point with band energies (8 atoms, 5×5×5 k-mesh, bands at 373 k-points): 24 s on 16 vCPUs (AMD EPYC).", "Our DFT code, r²SCAN single point with band energies, 2 runs (8 atoms, 5×5×5 k-mesh): 21 s (bands at 15 k-points) and 25 s (bands at 30 k-points) on 4 vCPUs (AMD EPYC).", "Our DFT code, HSE06 single point with band energies (8 atoms, 100 k-points, bands at 2 k-points): 5.1 min on 16 vCPUs (AMD EPYC).", "Our DFT code, r²SCAN single point with band energies (8 atoms, 5×5×5 k-mesh, bands at 4 k-points): 26 s on 4 vCPUs (AMD EPYC).", "Our DFT code, r²SCAN DFPT Γ-point phonons, permittivity and Born charges with their ground state (8 atoms, 5×5×5 k-mesh, further k-points of its own for the field's response): 73 s on 16 vCPUs (AMD EPYC).", "pydefect, finite-size charge corrections, 14 runs: 2 to 3 s each on 4 vCPUs (AMD EPYC), summing to 33 s.", "Its runs, timed or not, include those on the perfect crystal, and the semilocal search for the defect's structures."]}}